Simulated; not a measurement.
{"formula": "TiPtSn", "space_group": "F-43m", "property": "lattice thermal conductivity", "of": {"temperature_K": 300}, "method": {"name": "the phonons' Boltzmann equation with three-phonon, four-phonon and isotope scattering, and wave-like tunnelling between branches, on forces from r²SCAN", "program": "The DFT code, phono3py 4.13 and FourPhonon 1.3, with our own scripts for the force constants", "known_error": "In our test of r²SCAN near 300 K on 44 crystals that are bonded in three dimensions, it lay typically 13% above single crystals' measured values and 50% above polycrystals', and one in ten was off by a factor of 2."}, "notes": ["The crystal is taken as perfectly ordered, and any mixing of its elements on one kind of site, as in a solid solution, would usually lower the conductivity, and greatly if their masses differ widely.", "The conductivity is a mean over directions, for the perfect lattice as it is at 0 K, whether or not that survives to this temperature.", "The force constants were fitted to the forces in 78 randomly displaced supercells, with Born charges found by perturbation theory with r²SCAN.", "The strongest bonds set the cubic forces' share, which says little of a loosely held atom.", "The carriers' medians are weighted by the heat that each mode carries, and that of the free path needn't be the product of the other two. These medians follow whichever modes still carry the heat, so more scattering can raise them.", "Branches are counted from the lowest at each wavevector.", "The phonons' mesh has 4,913 wavevectors, and a listed mode's share of the heat is that of all its equivalent wavevectors together. The modes nearest Γ also stand for the longer waves that the mesh misses, so their shares, and those of the lowest frequencies, depend on the mesh.", "The grains' walls are taken to scatter every phonon.", "Wavevectors q are in the reciprocal axes of the conventional cell.", "The values leave out spin–orbit coupling.", "The remaining notes are on the crystal's structure and ground state.", "In an intermetallic compound, boride, carbide or silicide of a transition metal, the gap in r²SCAN can be too wide as well as too narrow.", "With spin–orbit coupling a gap in r²SCAN is usually too narrow, so it needn't be nearer the real one than the gap without."], "structure": {"cell": {"a": 6.188}, "sites": [["Ti", "4a", 0, 0, 0], ["Pt", "4c", 0.25, 0.25, 0.25], ["Sn", "4b", 0.5, 0.5, 0.5]], "relaxed_in": "r²SCAN", "starting_structure": "a measured one from the Crystallography Open Database"}, "values": {"conductivity_W_per_m_K": 19, "isotopically_pure_conductivity_W_per_m_K": 19, "conductivity_in_100_nm_grains_W_per_m_K": 7.9, "frequency_below_which_heat_is_carried_in_100_nm_grains_cm-1": {"50%": 73, "90%": 168}, "percent_of_heat_by_the_lowest_three_branches_in_100_nm_grains": 85, "lattice_thermal_diffusivity_mm2_per_s": 9.4, "isochoric_heat_capacity_MJ_per_m3_K": 1.97, "heat_carriers": {"median_free_path_nm": 140, "median_speed_km_per_s": 2.4, "median_lifetime_ps": 48, "percent_of_heat_capacity_that_carries_half_the_heat": 0.95}, "frequency_below_which_heat_is_carried_cm-1": {"50%": 53, "90%": 115}, "percent_of_heat_by_frequency_cm-1": {"0 to 20": 11, "20 to 40": 27, "40 to 60": 18, "60 to 80": 20, "80 to 100": 10, "100 to 120": 5, "120 to 140": 2, "140 to 160": 2, "160 to 180": 2, "over 180": 3}, "percent_of_heat_by_branch": {"1": 26, "2": 25, "3": 42, "4": 3, "5": 0, "6": 1, "7 to 9": 3}, "modes_that_carry_the_most_heat": [{"branch": 3, "at": "q = (1/17, 1/17, 1/17)", "equivalent_wavevectors": 8, "frequency_cm-1": 27, "speed_km_per_s": 4.8, "lifetime_ps": 380, "percent_of_heat": 10.0}, {"branch": 3, "at": "q = (2/17, 0, 0)", "equivalent_wavevectors": 6, "frequency_cm-1": 29, "speed_km_per_s": 4.5, "lifetime_ps": 260, "percent_of_heat": 4.3}, {"branch": 3, "at": "q = (3/17, 1/17, 1/17)", "equivalent_wavevectors": 24, "frequency_cm-1": 49, "speed_km_per_s": 4.4, "lifetime_ps": 68, "percent_of_heat": 3.2}, {"branch": 1, "at": "q = (1/17, 1/17, 1/17)", "equivalent_wavevectors": 8, "frequency_cm-1": 13, "speed_km_per_s": 2.4, "lifetime_ps": 490, "percent_of_heat": 3.0}, {"branch": 2, "at": "q = (1/17, 1/17, 1/17)", "equivalent_wavevectors": 8, "frequency_cm-1": 13, "speed_km_per_s": 2.4, "lifetime_ps": 490, "percent_of_heat": 3.0}, {"branch": 1, "at": "q = (3/17, 1/17, 1/17)", "equivalent_wavevectors": 24, "frequency_cm-1": 26, "speed_km_per_s": 2.5, "lifetime_ps": 150, "percent_of_heat": 2.1}, {"branch": 2, "at": "q = (3/17, 1/17, 1/17)", "equivalent_wavevectors": 24, "frequency_cm-1": 27, "speed_km_per_s": 2.5, "lifetime_ps": 140, "percent_of_heat": 2.1}, {"branch": 3, "at": "q = (4/17, 2/17, 0)", "equivalent_wavevectors": 24, "frequency_cm-1": 65, "speed_km_per_s": 4.1, "lifetime_ps": 57, "percent_of_heat": 2.0}], "heat_capacity_weighted_anharmonic_linewidth_percent_of_frequency": 0.55, "cubic_forces_at_classical_thermal_displacements_percent_of_harmonic": 15, "four_phonon_percent_of_heat_carrying_phonons_scattering": 4, "tunnelling_percent_of_conductivity": 0}, "ground_state": {"method": "r²SCAN", "program": "dft", "energy_above_hull_meV_per_atom": 0, "magnetic_order": "none"}, "notes_on_the_results": {"notes": ["The conductivity would be 5% higher without four-phonon scattering, and 3% lower in the relaxation-time approximation.", "Our own correction for the longest sound waves, which phono3py's mesh samples poorly, gives 11% of the conductivity.", "By the fitted force constants, the lowest optical mode at Γ is 182 cm⁻¹, with 61% of its kinetic energy on Sn and 39% on Pt; and the lowest mode of the waves that double the cell, at L, is 79 cm⁻¹, moving the atoms mostly across the wavevector, with 68% of its kinetic energy on Pt and 29% on Sn.", "A separate calculation of its harmonic spectrum, by frozen waves, found no imaginary mode at its own wavevectors."]}, "run_times": {"this_property": ["Drawing of randomly displaced supercells: 1 s on 4 vCPUs (AMD EPYC).", "r²SCAN single point, 76 runs: from 10 s (21 atoms, 16 k-points) to 91 s (27 atoms, 16 k-points) on 4 vCPUs, summing to 47 min.", "r²SCAN single point, 6 runs (30 atoms): from 10 s (18 k-points) to 61 s (3×3×3 k-mesh) on 16 vCPUs, summing to 3.1 min.", "r²SCAN DFPT permittivity and Born charges with their ground state (3 atoms, 6×6×6 k-mesh, further k-points of its own for the field's response): 33 s on 4 vCPUs (AMD EPYC 7R43).", "phono3py and FourPhonon, phonon Boltzmann transport with three-phonon scattering and randomly sampled four-phonon processes, after a fit of force constants to given forces (3 atoms, 4,913 three-phonon q-points): 67 s on 16 vCPUs (AMD EPYC).", "Together these used 4.3 vCPU-hours."]}}